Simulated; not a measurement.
{"formula": "Ni2O(BO3)", "space_group": "Pnma", "property": "band gap", "method": {"name": "HSE06, without phonons or spin–orbit coupling", "program": "dft", "known_error": "In our tests on 44 magnetic insulators of 3d metals, HSE06 missed the measured gap, mostly an edge of absorption, by 0.7 eV on average, and was usually too wide."}, "notes": ["Whether the gap is direct is judged in the zone of the magnetic cell, which is twice as large as the crystal's primitive cell and folds its bands.", "HSE06 can hold up moments and open a false gap in a compound that is really a metal, as many with one d electron or a mixed valence are.", "The remaining notes are on the crystal's structure and ground state.", "r²SCAN+U can choose the wrong magnetic order, or give one to a crystal that really has none."], "caution": "The crystal's structure or ground state is in some doubt; see the notes after the results.", "values": {"band_gap_eV": 1.43, "gap_type": "indirect, but nearly direct", "least_direct_gap_eV": 1.44, "sizes_of_the_largest_moments_within_atomic_spheres_μB": {"Ni": 1.66, "O": 0.23}}, "structure": {"cell": {"a": 9.103, "b": 3.056, "c": 9.162}, "sites": [["Ni", "4c", 0.1116, 0.25, 0.1951], ["Ni", "4c", 0.1217, 0.25, 0.5631], ["B", "4c", 0.1581, 0.25, 0.8735], ["O", "4c", 0.0125, 0.25, 0.3877], ["O", "4c", 0.0108, 0.25, 0.8706], ["O", "4c", 0.2355, 0.25, 0.004], ["O", "4c", 0.2367, 0.25, 0.7434]], "relaxed_in": "r²SCAN+U (U = 2.4 eV on Ni)", "starting_structure": "a calculated one from the Alexandria database"}, "ground_state": {"method": "r²SCAN+U", "program": "dft", "energy_above_hull_meV_per_atom": 10, "band_gap_eV": 0.51, "magnetic_order": "antiferromagnetic"}, "notes_on_the_results": {"notes": ["The remaining notes are on the crystal's structure and ground state.", "The pattern of the opposed spins is in doubt, since the order that was lowest in rougher runs seems to lack a change of structure by which the ground state gained.", "In its magnetic order, a distortion strains the crystal by up to 2.0% and shifts atoms by up to 0.08 Å, which is averaged out in the structure that is given."]}, "run_times": {"this_property": ["HSE06 single point with band energies (56 atoms, 16 k-points, bands at 9 k-points, spin-polarised): 2.0 min on 32 vCPUs (AMD EPYC)."]}}